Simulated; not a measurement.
{"formula": "Ba2NdRuO6", "space_group": "Fm-3m", "property": "Mössbauer parameters", "of": {"nucleus": "99Ru"}, "method": {"name": "r²SCAN", "program": "our DFT code", "known_error": "In our tests its isomer shifts missed 11 measured ones by 0.06 mm/s on average, of a range of 1.9."}, "notes": ["The parameters are for atoms at rest. Velocities are for the γ ray of 89.4 keV. The coupling is eQVzz, for the excited level's tabulated quadrupole moment Q of +231 mb (Stone, IAEA, INDC(NDS)-0833, 2021).", "The hyperfine field rests on the calculated magnetic order, leaves out its orbital and dipolar parts, which can be as large, and isn't given as a value. In our tests on two oxides, with parallel spins, it was 0.9 and 2.9 times the measured one.", "The isomer shift is against Ru metal, from the density at the nucleus by a straight line that is fitted to the measured shifts of 11 sites. Four of those are complex ions, which we calculated in salts of our own choice. We haven't compared this nucleus's calculated couplings with measured ones. Any hyperfine field from the 4f moments of Nd is left out.", "The gradients are those of the magnetic state, whose order, uneven filling of the orbitals or slight distortion can give a site a gradient or an asymmetry that the structure's symmetry forbids.", "The gradient at Ru depends on how its open d shell is filled, which spin–orbit coupling, left out here, can change. In our tests on four salts of Fe with nearly degenerate d orbitals, the splittings were mostly 1.6 to 3 times too large.", "The remaining notes are on the crystal's structure and ground state.", "Nd is calculated as trivalent, with its 4f electrons held in the core, so their moment and levels are left out. Its PAW file is pslibrary's, regenerated with an added f projector that was set by agreement with VASP.", "r²SCAN can choose the wrong magnetic order, or give one to a crystal that really has none."], "caution": "The crystal's structure or ground state is in some doubt; see the notes after the results.", "values": {"sites": {"Ru": {"isomer_shift_mm_per_s": 0.11, "quadrupole_coupling_mm_per_s": 0.0, "Vzz_1e21_V_per_m2": 0.026, "asymmetry": 0, "Vzz_axis": "along ⟨100⟩ (towards a neighbouring O)", "contact_hyperfine_field_T": null}}}, "structure": {"cell": {"a": 8.516}, "sites": [["Ba", "8c", 0.25, 0.25, 0.25], ["Nd", "4a", 0, 0, 0], ["Ru", "4b", 0.5, 0.5, 0.5], ["O", "24e", 0.2708, 0, 0]], "relaxed_in": "r²SCAN", "starting_structure": "a calculated one from the Materials Project"}, "ground_state": {"method": "r²SCAN", "program": "our DFT code", "energy_above_hull_meV_per_atom": 0, "magnetic_order_without_4f_moments": "antiferromagnetic"}, "notes_on_the_results": {"notes": ["At Ru the calculation gives a contact hyperfine field of size 50.0 T.", "By Löwdin's projections, Ru's d orbitals hold 5.92 electrons, and dxy + dx²−y² − (dxz + dyz)/2 − dz² is 0.00, with z along the axis of Vzz. These counts move charge from anions to cations, so they compare only between sites with like neighbours, and to about 0.03 electron. A positive imbalance makes Vzz more positive, but uneven p orbitals, which aren't counted, often outweigh it.", "The structure's symmetry would allow no gradient at Ru, but the magnetic order, or a distortion too slight to be shown, breaks that symmetry.", "The remaining notes are on the crystal's structure and ground state.", "Without a U, the gap in r²SCAN of a compound with moments on an open d shell can be several times too narrow.", "The ground state leaves out spin–orbit coupling, which is strong on Ru, and can change or remove the moments, and with them the order and any gap."]}, "run_times": {"this_property": ["Our DFT code, r²SCAN single point with electric field gradients (20 atoms, 108 k-points, spin-polarised): 47 s on 4 vCPUs (AMD EPYC).", "Our DFT code, r²SCAN single point (20 atoms, 108 k-points, spin-polarised): 65 s on 4 vCPUs (AMD EPYC).", "Together these used 7.5 vCPU-minutes."]}}